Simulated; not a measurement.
{"formula": "Mg3Cu7Zn2", "space_group": "R-3m", "property": "relaxed structure and formation energy", "method": {"name": "r²SCAN", "program": "dft", "known_error": "On alloys and other crystals with few anions or none in our tests, it missed measured formation enthalpies by 0.05 eV per atom and volumes by 1.5% on average. Its competing phases and elements may have used any of our builds. Put on one zero, their energies agreed within 0.13 meV per atom in nine of ten, but about one magnetic run in fifty ended in another state."}, "notes": ["A learned potential took the relaxation's first steps, and DFT finished it. No distortion of lower symmetry was looked for, except any that an order of spins or orbitals brings, so the crystal may be unstable against one.", "The hull is built from a list of measured and predicted phases of these elements, in the same method. Most of those were relaxed by a learned potential and then loosely by DFT, which in a few left the potential's cell as it was.", "In our tests the cohesive energies of 22 transition metals missed by 0.4 eV per atom on average, and a compound carries its elements' errors in proportion.", "The states at the Fermi level are averaged over about 0.1 eV.", "A label such as Mg1 counts that element's sites, in the structure's order.", "The formation energy is relative to hcp Mg, fcc Cu and hcp Zn.", "Our list of phases has no other structure of this formula, so none was compared."], "values": {"formation_energy_eV_per_atom": -0.103, "energy_above_hull_meV_per_atom": 40, "cohesive_energy_eV_per_atom": 3.05, "band_gap_eV": 0.0, "states_at_fermi_level_per_eV_per_atom": 0.38, "unenhanced_sommerfeld_coefficient_mJ_per_K2_per_mol_of_atoms": 0.9, "density_g_per_cm3": 6.34, "volume_Å3_per_atom": 14.17, "magnetic_order": "none", "dimensions_of_bonding": 3, "is_polar": false, "nearest_neighbours_Å": {"Cu–Cu": 2.43, "Cu–Zn": 2.48, "Mg–Cu": 2.84, "Mg–Zn": 2.86}, "neighbours": {"Mg1": "6 Zn at 2.86 Å, 12 Cu at 3.21 Å and 2 Mg at 3.43 Å", "Mg2": "12 Cu (6 at 2.84, 3 at 2.90 and 3 at 2.92 Å) and 4 Mg (3 at 3.08 and 1 at 3.43 Å)", "Cu1": "6 Cu at 2.43 Å and 6 Mg at 2.92 Å [icosahedron]", "Cu2": "5 Cu (1 at 2.43, 2 at 2.46 and 2 at 2.50 Å), 2 Zn at 2.48 and 2.50 Å and 5 Mg (2 at 2.84, 1 at 2.90 and 2 at 3.21 Å) [distorted icosahedron]", "Zn": "6 Cu (3 at 2.48 and 3 at 2.50 Å), 3 Mg at 2.86 Å and 3 Zn at 2.86 Å"}, "lowest_mixture_of_other_formulas": [{"formula": "Mg2Cu3Zn", "space_group": "P6_3/mmc", "share_of_atoms": 0.625, "formation_energy_eV_per_atom": -0.173, "structure_is_from": "Alexandria"}, {"formula": "Cu3Zn", "space_group": "Pm-3m", "share_of_atoms": 0.25, "formation_energy_eV_per_atom": -0.076, "structure_is_by_analogy": true}, {"formula": "MgCu2", "space_group": "Fd-3m", "share_of_atoms": 0.125, "formation_energy_eV_per_atom": -0.126, "structure_is_from": "the Materials Project"}], "energy_above_that_mixture_meV_per_atom": 40}, "structure": {"cell": {"a": 4.954, "c": 23.995}, "sites": [["Mg", "3a", 0, 0, 0], ["Mg", "6c", 0, 0, 0.1431], ["Cu", "3b", 0, 0, 0.5], ["Cu", "18h", 0.1653, 0.8347, 0.2484], ["Zn", "6c", 0, 0, 0.3332]], "relaxed_in": "r²SCAN", "before_relaxation": {"source": "a calculated one from the Alexandria database", "space_group": "R-3m", "cell": {"a": 5.082, "c": 23.747}, "sites": [["Mg", "3a", 0, 0, 0], ["Mg", "6c", 0, 0, 0.1422], ["Cu", "3b", 0, 0, 0.5], ["Cu", "18h", 0.1641, 0.8359, 0.2478], ["Zn", "6c", 0, 0, 0.3338]]}}, "notes_on_the_results": {"notes": ["No lower state came from starting with parallel spins."]}, "run_times": {"relaxation_and_ground_state": ["The learned potential PET-MAD, first guess at the structure, which DFT may not use (12 atoms): 12 s on 4 vCPUs (AMD EPYC).", "r²SCAN single point, 5 runs (12 atoms): from 10 s (196 k-points, light settings) to 24 s (500 k-points) on 4 vCPUs (Intel Xeon), summing to 87 s.", "r²SCAN relaxation, 2 runs (12 atoms, 4 steps): 14 s (500 k-points) and 18 s (256 k-points) on 16 vCPUs (Intel Xeon).", "r²SCAN single point with band energies (12 atoms, 256 k-points, bands at 150 k-points): 20 s on 16 vCPUs (Intel Xeon).", "Together these used 20 vCPU-minutes."]}}